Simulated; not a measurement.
{"formula": "Ag4ZnAl", "space_group": "Cmmm", "property": "relaxed structure and formation energy", "method": {"name": "r²SCAN", "program": "dft", "known_error": "On alloys and other crystals with few anions or none in our tests, it missed measured formation enthalpies by 0.05 eV per atom and volumes by 1.5% on average. Its competing phases and elements may have used any of our builds. Put on one zero, their energies agreed within 0.13 meV per atom in nine of ten, but about one magnetic run in fifty ended in another state."}, "notes": ["A learned potential took the relaxation's first steps, and DFT finished it. No distortion of lower symmetry was looked for, except any that an order of spins or orbitals brings, so the crystal may be unstable against one.", "The hull is built from a list of measured and predicted phases of these elements, in the same method. Most of those were relaxed by a learned potential and then loosely by DFT, which in a few left the potential's cell as it was.", "In our tests the cohesive energies of 22 transition metals missed by 0.4 eV per atom on average, and a compound carries its elements' errors in proportion.", "The states at the Fermi level are averaged over about 0.1 eV.", "A label such as Ag1 counts that element's sites, in the structure's order.", "The formation energy is relative to fcc Ag, hcp Zn and fcc Al.", "Our list of phases has no other structure of this formula, so none was compared."], "structure": {"cell": {"a": 4.479, "b": 9.696, "c": 4.48}, "sites": [["Ag", "4i", 0, 0.3435, 0], ["Ag", "4j", 0, 0.1575, 0.5], ["Zn", "2a", 0, 0, 0], ["Al", "2c", 0.5, 0, 0.5]], "relaxed_in": "r²SCAN", "before_relaxation": {"source": "a calculated one from the Alexandria database", "space_group": "Cmmm", "cell": {"a": 4.536, "b": 9.847, "c": 4.507}, "sites": [["Ag", "4i", 0, 0.344, 0], ["Ag", "4j", 0, 0.1565, 0.5], ["Zn", "2a", 0, 0, 0], ["Al", "2c", 0.5, 0, 0.5]]}}, "values": {"formation_energy_eV_per_atom": -0.039, "energy_above_hull_meV_per_atom": 21, "cohesive_energy_eV_per_atom": 2.8, "band_gap_eV": 0.0, "states_at_fermi_level_per_eV_per_atom": 0.24, "unenhanced_sommerfeld_coefficient_mJ_per_K2_per_mol_of_atoms": 0.56, "density_g_per_cm3": 8.94, "volume_Å3_per_atom": 16.21, "magnetic_order": "none", "dimensions_of_bonding": 3, "is_polar": false, "nearest_neighbours_Å": {"Ag–Al": 2.71, "Ag–Zn": 2.71}, "neighbours": {"Ag1": "2 Zn at 2.71 Å, 2 Al at 2.71 Å and 9 Ag (4 at 2.88, 1 at 3.04 and 4 at 3.17 Å)", "Ag2": "2 Al at 2.71 Å, 2 Zn at 2.71 Å and 9 Ag at 2.87 to 3.17 Å", "Zn": "8 Ag at 2.71 Å and 4 Al at 3.17 Å", "Al": "8 Ag at 2.71 Å and 4 Zn at 3.17 Å"}, "lowest_mixture_of_other_formulas": [{"formula": "Ag3Al", "space_group": "R3", "share_of_atoms": 0.571, "formation_energy_eV_per_atom": -0.064, "structure_is_from": "the Materials Project"}, {"formula": "Ag6Zn7", "space_group": "R-3m", "share_of_atoms": 0.309, "formation_energy_eV_per_atom": -0.052, "structure_is_from": "Alexandria"}, {"formula": "Ag4Al", "space_group": "P2_13", "share_of_atoms": 0.119, "formation_energy_eV_per_atom": -0.062, "structure_is_by_analogy": true}], "energy_above_that_mixture_meV_per_atom": 21}, "notes_on_the_results": {"notes": ["The relaxed crystal is itself among the listed phases, one from Alexandria.", "No lower state came from starting with parallel spins."]}, "run_times": {"relaxation_and_ground_state": ["The learned potential PET-MAD, first guess at the structure, which DFT may not use (6 atoms): 14 s on 4 vCPUs (Intel Xeon).", "r²SCAN single point, 5 runs (6 atoms): from 7 s (320 k-points, light settings) to 13 s (972 k-points) on 4 vCPUs (AMD EPYC), summing to 50 s.", "r²SCAN relaxation (6 atoms, 420 k-points, 8 steps): 19 s on 4 vCPUs (AMD EPYC).", "r²SCAN relaxation (6 atoms, 972 k-points, 12 steps): 20 s on 16 vCPUs (AMD EPYC).", "r²SCAN single point with band energies (6 atoms, 480 k-points, bands at 382 k-points): 10 s on 16 vCPUs (AMD EPYC).", "Together these used 14 vCPU-minutes."]}}